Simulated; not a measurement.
{"formula": "CrRh2Al8", "space_group": "Immm", "property": "orbital make-up of the electronic states", "method": {"name": "r²SCAN, with Löwdin's projections of the states", "program": "our DFT code", "known_error": "In our tests on 61 crystals, our DFT code and VASP agreed within 0.05 eV on a centre and 1 point on a share nine times in ten, but another choice of orbitals often changes a share by 10 to 60% of itself, and typically moves a centre by 0.1 eV, or by 0.3 for an early metal's d and 0.7 for a metal's p."}, "notes": ["Our DFT code projects the states on free atoms' orbitals, made orthogonal by Löwdin's method, and our own script averages over energy, so counts and shares are approximate.", "A shell's centre is the mean energy of the middle 80% of its filled states, over all its element's atoms, and its marks are the means around their 10% and 90% points. Its count includes its share of the bonds, so a formally empty shell has one too.", "Energies are from the Fermi level, and states are counted down to −12 eV, or −17 for Cr 3d and Al 3p. A shell may have gaps between its marks, so its centre is a mean and needn't be a level. Weight in a distant band can pull a mark far out, and the centre too.", "Densities of states are of both spins, and are converged to about 5%, except beside narrow peaks and in dips. Those at the Fermi level are averaged over about 0.1 eV, so beside a steep edge they take in its tail.", "The rest of the states lies in shells that aren't named, such as most elements' outer s, or in no orbital, as between the atoms. Most metals' empty p shells aren't projected on, so their neighbours' counts and shares take in part of that weight.", "The remaining notes are on the crystal's structure and ground state.", "r²SCAN puts the magnetic metals Cr, Fe and Co too low in energy beside many of their compounds, so one that has been made can seem unstable, most of all where that element is among its competing phases.", "r²SCAN can give a metal moments that are too large, or that the real one lacks, and can choose the wrong order."], "structure": {"cell": {"a": 4.004, "b": 7.384, "c": 10.94}, "sites": [["Cr", "2a", 0, 0, 0], ["Rh", "4i", 0, 0, 0.2991], ["Al", "4h", 0, 0.1904, 0.5], ["Al", "4j", 0.5, 0, 0.1449], ["Al", "8l", 0, 0.2767, 0.1585]], "relaxed_in": "r²SCAN", "starting_structure": "a calculated one from the Alexandria database"}, "values": {"filled_shells": {"Cr 3d": {"electrons_per_atom": 5.5, "centre_eV": -1.82, "lower_mark_eV": -4.3, "upper_mark_eV": -0.6}, "Rh 4d": {"electrons_per_atom": 8.5, "centre_eV": -3.53, "lower_mark_eV": -5.5, "upper_mark_eV": -1.8}, "Al 3p": {"electrons_per_atom": 2.1, "centre_eV": -4.31, "lower_mark_eV": -8.5, "upper_mark_eV": -1.1}}, "states_at_the_fermi_level_per_eV_per_atom": 0.17, "mean_states_per_eV_per_atom_in_ranges_from_the_fermi_level": {"−1.5 to 0 eV": 0.4, "−0.3 to 0 eV": 0.21, "0 to 0.3 eV": 0.17, "0 to 1.5 eV": 0.31}, "shares_at_the_fermi_level_percent": {"Al 3p": 39, "Cr 3d": 31, "Rh 4d": 18, "the rest": 11}, "states_at_the_fermi_level_per_eV_per_atom_of_its_element": {"Cr 3d": 0.59, "Rh 4d": 0.17, "Al 3p": 0.092}}, "ground_state": {"method": "r²SCAN", "program": "our DFT code", "energy_above_hull_meV_per_atom": 37, "magnetic_order": "antiferromagnetic"}, "notes_on_the_results": {"notes": ["Within 1.5 eV of the Fermi level the density of states, per eV and atom and averaged over about 0.1 eV, is highest (0.62) at −1.10 eV. Within 1.5 eV of the Fermi level it is lowest (0.16) at +0.25 eV."]}, "run_times": {"this_property": ["Our DFT code, r²SCAN single point with density of states (22 atoms, 180 k-points, 864-point k-mesh for the density of states, spin-polarised): 54 s on 16 vCPUs (AMD EPYC)."]}}